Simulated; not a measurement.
{"formula": "SbP2O7", "space_group": "P2_1", "property": "effective masses", "method": {"name": "r²SCAN without spin–orbit coupling or phonons, as the bare bands' conductivity masses, averaged over each edge's carriers at 300 K", "program": "The DFT code and BoltzTraP2 26.3.1", "known_error": "We have no test on magnets, whose masses depend strongly on the functional."}, "notes": ["A carrier's mass is the harmonic mean over directions.", "The distance to the next band is the least at one k-point, among the states within 0.1 eV of the edge.", "The moments are held in their order, which a real crystal may have lost at 300 K. Another order, even of nearly the same energy, can halve or double a heavy mass.", "Coordinates of k are in the reciprocal axes of the conventional cell.", "The remaining notes are on the crystal's structure and ground state.", "r²SCAN can choose the wrong magnetic order, or give one to a crystal that really has none."], "caution": "Some of these results are doubtful; see the notes after them.", "values": {"electron_mass_mₑ": 1.8, "electron_masses_by_direction_mₑ": {"along b": 0.9, "at 3° from [10−1]": 2.2, "at 19° from [101]": 12}, "electron_density_of_states_mass_mₑ": 3.0, "effective_density_of_conduction_states_at_300_K_per_cm3": 1.3e+20, "conduction_bottom_at": "zone-boundary point k = (0.5, 0.5, −0.5)", "distance_to_the_next_conduction_band_of_its_spin_eV": 4.15, "hole_mass_mₑ": 2.2, "hole_masses_by_direction_mₑ": {"at 2° from [10−1]": 1.4, "along b": 1.6, "at 23° from [101]": 21}, "hole_density_of_states_mass_mₑ": 4.4, "effective_density_of_valence_states_at_300_K_per_cm3": 2.3e+20, "valence_top_at": "zone-boundary point k = (0, 0.5, 0.5)", "distance_to_the_next_valence_band_of_its_spin_eV": 2.61}, "structure": {"cell": {"a": 4.97, "b": 8.376, "c": 7.171, "beta": 109.05}, "sites": [["Sb", "2a", 0.2177, 0, 0.2253], ["P", "2a", 0.2052, 0.7302, 0.596], ["P", "2a", 0.3986, 0.3181, 0.02], ["O", "2a", 0.0543, 0.1961, 0.3407], ["O", "2a", 0.1141, 0.8241, 0.4049], ["O", "2a", 0.1848, 0.4542, 0.9779], ["O", "2a", 0.2664, 0.1523, 0.008], ["O", "2a", 0.3719, 0.5791, 0.5881], ["O", "2a", 0.4095, 0.8489, 0.7562], ["O", "2a", 0.4092, 0.82, 0.1078]], "relaxed_in": "r²SCAN", "starting_structure": "a calculated one from the Materials Project"}, "ground_state": {"method": "r²SCAN", "program": "dft", "energy_above_hull_meV_per_atom": 69, "magnetic_order": "antiferromagnetic"}, "notes_on_the_results": {"notes": ["The gap of these bands, 0.37 eV, is well under HSE06's, 1.18, so their edges may be other states than the real ones, or have other shapes.", "The remaining notes are on the crystal's structure and ground state.", "The crystal lies 69 meV per atom above another structure of this formula, one from the Materials Project in space group Pna2_1.", "In r²SCAN, a gap as narrow as this crystal's is often half the real one, or less.", "By the formula's charges, its Sb has a partly filled s shell, so in the real crystal those ions may split into two valences, and have no moments. In our tests the lowest forms of BaBiO₃, SrBiO₃ and BiO₂ had two Bi sites and no moments."]}, "run_times": {"this_property": ["r²SCAN single point with band energies, 5 runs (20 atoms, 144 k-points, spin-polarised): from 52 s (bands at 98 k-points) to 72 s (bands at 320 k-points) on 16 vCPUs (AMD EPYC), summing to 5.2 min.", "BoltzTraP2, band interpolation and Boltzmann transport (20 atoms, 4 bands, 621 irreducible k-points): 7 s on 4 vCPUs (AMD EPYC).", "Together these used 84 vCPU-minutes."]}}